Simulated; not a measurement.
{"formula": "Rb2CuInCl6", "space_group": "Fm-3m", "property": "Bader charges", "method": {"name": "r²SCAN+rVV10, with Bader's analysis of the density", "program": "our DFT code", "known_error": "In our tests on over 100 crystals, our DFT code's and VASP's mean charges of an element differed by 0.01 e in the median, and by about 0.3 e at most, in perchlorates, where our DFT code's match a calculation with all the electrons."}, "notes": ["A Bader charge is not an oxidation state: in a salt it's usually smaller, and in an alloy it also counts how the atoms share the space.", "Our own script averages the atoms' charges, and gives any maximum of the density on a bond between two like atoms of a non-metal or metalloid to those atoms.", "The remaining notes are on the crystal's structure and ground state.", "r²SCAN binds monovalent Cu in halides too weakly against divalent Cu and the metal, by 0.3 to 0.5 eV for each Cu atom in our tests against measurement. So it makes the real CuCl, CuBr and CuI unstable, and halides with less Cu too stable.", "r²SCAN+rVV10 puts Cu's and Ag's filled d levels too high, so such a compound's gap is typically 1 to 2 eV too narrow, and can close."], "structure": {"cell": {"a": 10.024}, "sites": [["Rb", "8c", 0.25, 0.25, 0.25], ["Cu", "4a", 0, 0, 0], ["In", "4b", 0.5, 0.5, 0.5], ["Cl", "24e", 0.2471, 0, 0]], "relaxed_in": "r²SCAN+rVV10", "starting_structure": "a calculated one from the Open Quantum Materials Database"}, "values": {"mean_charges_e": {"Rb": 0.88, "Cu": 0.78, "In": 1.67, "Cl": -0.7}, "mean_basin_volumes_Å3": {"Rb": 27.3, "Cu": 11.5, "In": 13.8, "Cl": 28.6}}, "ground_state": {"method": "r²SCAN+rVV10", "program": "our DFT code", "energy_above_hull_meV_per_atom": 13, "magnetic_order": "none"}, "run_times": {"this_property": ["Our DFT code, r²SCAN+rVV10 single point with Bader charges (10 atoms, 6×6×6 k-mesh): 11 s on 4 vCPUs (Intel Xeon)."]}}